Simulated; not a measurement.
{"formula": "EuHCl", "space_group": "P4/nmm", "property": "lattice thermal conductivity", "of": {"temperature_K": 300}, "method": {"name": "the phonons' Boltzmann equation with three-phonon, four-phonon and isotope scattering but none by spins, and wave-like tunnelling between branches, on forces from r²SCAN", "program": "The DFT code, phono3py 4.13 and FourPhonon 1.3, with our own scripts for the force constants", "known_error": "In our test of r²SCAN near 300 K on 44 crystals that are bonded in three dimensions, it lay typically 13% above single crystals' measured values and 50% above polycrystals', and one in ten was off by a factor of 2. None of those was a metal or a magnet, or held hydrogen."}, "notes": ["The crystal is taken as perfectly ordered, and any mixing of its elements on one kind of site, as in a solid solution, would usually lower the conductivity, and greatly if their masses differ widely.", "The conductivity is a mean over directions, for the perfect lattice as it is at 0 K, whether or not that survives to this temperature.", "The force constants were fitted to the forces in 108 randomly displaced supercells, with Born charges found by perturbation theory with PBEsol+U, on the crystal as relaxed in that, with a U of 8.8 eV on Eu.", "The forces are those of the ferromagnetic state that was calculated, at 0 K. Heat that the spins carry is left out, and so is their scattering of phonons. That scattering would lower the lattice's part, above all where the spins are disordered. In our test at 300 K, MnF₂, MnO and MnTe, and NiO and Fe₂O₃ with a U, came out at 0.7 to 1.4 times their measured conductivities, but Cr₂O₃ at 3.4 times.", "The strongest bonds set the cubic forces' share, which says little of a loosely held atom.", "The carriers' medians are weighted by the heat that each mode carries, and that of the free path needn't be the product of the other two. These medians follow whichever modes still carry the heat, so more scattering can raise them.", "Branches are counted from the lowest at each wavevector.", "The phonons' mesh has 2,025 wavevectors, and a listed mode's share of the heat is that of all its equivalent wavevectors together. The modes nearest Γ also stand for the longer waves that the mesh misses, so their shares, and those of the lowest frequencies, depend on the mesh.", "Tunnelling between branches is in the conductivity, and is left out of the shares of the heat and of the medians.", "The grains' walls are taken to scatter every phonon. The values by axis within one grain include tunnelling.", "Hydrogen's zero-point motion is large, and its effect on the force constants is left out. In our test, r²SCAN gave LiH 1.5 times its measured conductivity, and NaH 3 times a pressed pellet's.", "The heat capacity and the diffusivity too are the vibrations' alone.", "Wavevectors q are in the reciprocal axes of the conventional cell.", "The remaining notes are on the crystal's structure and ground state.", "r²SCAN can make the volume of a compound of divalent Eu 5% too small.", "r²SCAN puts europium's filled 4f states too high, so the real gap may be much wider than r²SCAN's.", "r²SCAN can choose the wrong magnetic order, or give one to a crystal that really has none."], "structure": {"origin_choice": 2, "cell": {"a": 4.013, "c": 6.926}, "sites": [["Eu", "2c", 0.25, 0.25, 0.201], ["H", "2a", 0.75, 0.25, 0], ["Cl", "2c", 0.25, 0.25, 0.6491]], "relaxed_in": "r²SCAN", "starting_structure": "a calculated one from the Materials Project"}, "values": {"conductivity_W_per_m_K": 3.6, "conductivity_by_axis_W_per_m_K": {"a": 4.3, "b": 4.3, "c": 2.2}, "isotopically_pure_conductivity_W_per_m_K": 3.6, "conductivity_in_100_nm_grains_W_per_m_K": 2.6, "conductivity_by_axis_within_one_100_nm_grain_W_per_m_K": {"a": 3.1, "b": 3.1, "c": 1.6}, "frequency_below_which_heat_is_carried_in_100_nm_grains_cm-1": {"50%": 68, "90%": 115}, "percent_of_heat_by_the_lowest_three_branches_in_100_nm_grains": 64, "lattice_thermal_diffusivity_mm2_per_s": 2.2, "isochoric_heat_capacity_MJ_per_m3_K": 1.63, "heat_carriers": {"median_free_path_nm": 17, "median_speed_km_per_s": 1.9, "median_lifetime_ps": 9.6, "percent_of_heat_capacity_that_carries_half_the_heat": 2.9}, "frequency_below_which_heat_is_carried_cm-1": {"50%": 59, "90%": 110}, "percent_of_heat_by_frequency_cm-1": {"0 to 20": 11, "20 to 40": 23, "40 to 60": 17, "60 to 80": 18, "80 to 100": 15, "100 to 120": 10, "120 to 140": 1, "over 140": 5}, "percent_of_heat_by_branch": {"1": 20, "2": 23, "3": 29, "4": 6, "5": 12, "6": 5, "7 to 18": 6}, "modes_that_carry_the_most_heat": [{"branch": 3, "at": "q = (1/15, 0, 0)", "equivalent_wavevectors": 4, "frequency_cm-1": 21, "speed_km_per_s": 3.8, "lifetime_ps": 110, "percent_of_heat": 6.1}, {"branch": 3, "at": "q = (1/15, 0, 1/9)", "equivalent_wavevectors": 8, "frequency_cm-1": 29, "speed_km_per_s": 3.7, "lifetime_ps": 32, "percent_of_heat": 3.0}, {"branch": 1, "at": "q = (1/15, 1/15, 0)", "equivalent_wavevectors": 4, "frequency_cm-1": 18, "speed_km_per_s": 2.3, "lifetime_ps": 160, "percent_of_heat": 2.8}, {"branch": 1, "at": "q = (1/15, 0, 1/9)", "equivalent_wavevectors": 8, "frequency_cm-1": 15, "speed_km_per_s": 1.9, "lifetime_ps": 62, "percent_of_heat": 1.6}, {"branch": 2, "at": "q = (1/15, 1/15, 1/9)", "equivalent_wavevectors": 8, "frequency_cm-1": 22, "speed_km_per_s": 2.3, "lifetime_ps": 48, "percent_of_heat": 1.5}, {"branch": 1, "at": "q = (1/15, 0, 0)", "equivalent_wavevectors": 4, "frequency_cm-1": 13, "speed_km_per_s": 2.4, "lifetime_ps": 67, "percent_of_heat": 1.4}, {"branch": 3, "at": "q = (0, 0, 1/9)", "equivalent_wavevectors": 2, "frequency_cm-1": 18, "speed_km_per_s": 3.3, "lifetime_ps": 60, "percent_of_heat": 1.2}, {"branch": 3, "at": "q = (2/15, 0, 0)", "equivalent_wavevectors": 4, "frequency_cm-1": 42, "speed_km_per_s": 3.7, "lifetime_ps": 26, "percent_of_heat": 1.0}], "heat_capacity_weighted_anharmonic_linewidth_percent_of_frequency": 2.5, "cubic_forces_at_classical_thermal_displacements_percent_of_harmonic": 20, "four_phonon_percent_of_heat_carrying_phonons_scattering": 7, "tunnelling_percent_of_conductivity": 2}, "ground_state": {"method": "r²SCAN", "program": "dft", "energy_above_hull_meV_per_atom": 0, "magnetic_order": "ferromagnetic"}, "notes_on_the_results": {"notes": ["The conductivity would be 9% higher without four-phonon scattering, and 2% lower in the relaxation-time approximation.", "Our own correction for the longest sound waves, which phono3py's mesh samples poorly, gives 9% of the conductivity.", "By the fitted force constants, the lowest optical mode at Γ is 80 cm⁻¹, moving the atoms mostly perpendicular to c, with 93% of its kinetic energy on Eu; and the lowest mode of the waves that double the cell, at Z, is 43 cm⁻¹, moving the atoms mostly perpendicular to c, with 92% of its kinetic energy on Eu. A mode can be low because its atoms are heavy, so these shares needn't show which atom is held most loosely.", "A separate calculation of its harmonic spectrum, by frozen waves, found no imaginary mode at its own wavevectors."]}, "run_times": {"this_property": ["Drawing of randomly displaced supercells: 1 s on 4 vCPUs (Intel Xeon).", "r²SCAN single point, 112 runs (spin-polarised): from 12 s (18 atoms, 45 k-points) to 75 s (30 atoms, 80 k-points) on 16 vCPUs (AMD EPYC), summing to 50 min.", "PBEsol+U single point, 2 runs (6 atoms, spin-polarised): 6 s (96 k-points) and 8 s (384 k-points) on 4 vCPUs (AMD EPYC).", "PBEsol+U relaxation (6 atoms, 96 k-points, spin-polarised, 5 steps): 9 s on 4 vCPUs (AMD EPYC).", "PBEsol+U single point with band energies, 3 runs (6 atoms, 384 k-points, spin-polarised): from 8 s (bands at 10 k-points) to 14 s (bands at 81 k-points) on 4 vCPUs (AMD EPYC), summing to 32 s.", "PBEsol+U DFPT permittivity and Born charges with their ground state (6 atoms, 128 k-points, further k-points of its own for the field's response, spin-polarised): 23 s on 4 vCPUs (AMD EPYC).", "phono3py and FourPhonon, phonon Boltzmann transport with three-phonon scattering and randomly sampled four-phonon processes, after a fit of force constants to given forces (6 atoms, 2,025 three-phonon q-points): 3.9 min on 16 vCPUs (AMD EPYC).", "Together these used 15 vCPU-hours."]}}